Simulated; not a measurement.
{"formula": "BaFe3(PO4)3", "space_group": "Imma", "property": "magnetic ground state among collinear orders", "method": {"name": "r²SCAN+U (U = 2.5 eV on Fe)", "program": "dft", "known_error": "On oxides and halides with a U in our tests, it told rightly whether a magnet has a net moment or is an antiferromagnet in 158 of 184, missed measured ordered moments by 0.3 μB on average, and gave an order to 10 of 11 that really have none. Its competing phases and elements may have used one too. Put on one zero, their energies agreed within 0.13 meV per atom in nine of ten, but about one magnetic run in fifty ended in another state."}, "notes": ["The moments are spins alone, and a site's is that within a sphere whose radius is about 0.4 of its atom's shortest bond.", "A label such as Fe1 counts that element's sites, in the structure's order.", "In our tests on oxides, the gap in r²SCAN with a U missed measured ones by 0.5 eV on average, and was about as often too wide as too narrow."], "caution": "Some of these results are doubtful; see the notes after them.", "values": {"magnetic_order": "ferrimagnetic", "kind_of_order_is_decided_in_this_method": false, "net_moment_μB_per_formula_unit": 3.0, "magnetisation_T": 0.15, "site_moments_μB": {"Fe1": -4.06, "Fe2": 3.5, "O1": -0.05, "O2": 0.04, "O3": -0.05}, "list_of_orders": [{"order": "spins opposed in all of the Fe2–Fe2 pairs at 3.18 Å, all of the Fe1–Fe2 pairs at 3.60 Å and none of the Fe2–Fe2 pairs at 4.88 Å", "energy_meV_per_magnetic_atom": -20}, {"order": "the ground state's order (spins opposed in none of the Fe2–Fe2 pairs at 3.18 Å, all of the Fe1–Fe2 pairs at 3.60 Å and none of the Fe2–Fe2 pairs at 4.88 Å)", "energy_meV_per_magnetic_atom": -19.6}, {"order": "spins opposed in none of the Fe2–Fe2 pairs at 3.18 Å, half of the Fe1–Fe2 pairs at 3.60 Å and all of the Fe2–Fe2 pairs at 4.88 Å", "energy_meV_per_magnetic_atom": -15.3}, {"order": "parallel spins", "energy_meV_per_magnetic_atom": 0}]}, "structure": {"cell": {"a": 10.582, "b": 13.516, "c": 6.641}, "sites": [["Ba", "4e", 0, 0.25, 0.3913], ["Fe", "4a", 0, 0, 0], ["Fe", "8g", 0.25, 0.6319, 0.25], ["P", "4e", 0, 0.25, 0.8964], ["P", "8g", 0.25, 0.0716, 0.25], ["O", "8h", 0, 0.1563, 0.0269], ["O", "8i", 0.1174, 0.25, 0.7578], ["O", "16j", 0.1378, 0.0014, 0.7942], ["O", "16j", 0.2164, 0.1339, 0.4336]], "relaxed_in": "r²SCAN+U (U = 2.5 eV on Fe)", "starting_structure": "a calculated one from the Materials Project"}, "ground_state": {"method": "r²SCAN+U", "program": "dft", "energy_above_hull_meV_per_atom": 0}, "notes_on_the_results": {"notes": ["By their coarse meshes of k-points, the list's energies can be several meV off.", "The magnetic order is undecided, since the lowest states are too close to rank with confidence. One of them has opposed spins and no net moment, and the values are for another. Spins are parallel out to 3.19 Å, and opposed in all of the Fe1–Fe2 pairs at 3.60 Å and in none of the Fe2–Fe2 pairs at 4.87 Å.", "No state is clearly lower than this one, of those found from 18 collinear starts. The list's distances and energies, per Fe, are from rougher runs with fewer k-points, on the structure relaxed from parallel spins. With the two compared states relaxed and with the full k-points, this state lies 21 meV per Fe below parallel spins. The gap depends on the order: in r²SCAN+U and on the same k-points, another state, with opposed spins and no net moment, has a gap that is 0.17 eV wider. The list leaves out further states, from −14.8 up.", "The electrons with a U may settle in several states, and this is the lowest that a search found in this cell."]}}